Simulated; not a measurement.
{"formula": "CaLaBiFeO6", "space_group": "Pc", "property": "orbital make-up of the electronic states", "method": {"name": "r²SCAN+U (U = 2.5 eV on Fe), with Löwdin's projections of the states", "program": "our DFT code", "known_error": "In our tests on eleven compounds of Cr to Ni, VASP's U, which acts on other orbitals than our DFT code's, gave the d states 1 to 9 points more of the valence edge, in one made the lowest empty state another band's, and moved the d states' centre up by up to 0.4 eV and the anion's p down by up to 0.6 in the five where those were compared, while another choice of orbitals often changes a share by 10 to 60% of itself."}, "notes": ["Our DFT code projects the states on free atoms' orbitals, made orthogonal by Löwdin's method, and our own script averages over energy, so counts and shares are approximate.", "A shell's centre is the mean energy of the middle 80% of its filled states, over all its element's atoms, and its marks are the means around their 10% and 90% points. Its count includes its share of the bonds, so a formally empty shell has one too.", "What a shell has below the lowest energy that is counted, as in the 2s bands of N, O and F, is left out, so its count can be short.", "Energies are from the Fermi level, and states are counted down to −12 eV, or −17 for Bi 6s. A shell may have gaps between its marks, so its centre is a mean and needn't be a level. Weight in a distant band can pull a mark far out, and the centre too.", "The U lowers the filled states of the shell that it acts on and raises the empty ones, so these figures depend on its size.", "Densities of states are of both spins, and are converged to about 5%, except beside narrow peaks and in dips. Those at the Fermi level are averaged over about 0.1 eV, so beside a steep edge they take in its tail.", "The rest of the states lies in shells that aren't named, such as most elements' outer s, or in no orbital, as between the atoms. Most metals' empty p shells aren't projected on, so their neighbours' counts and shares take in part of that weight.", "The empty d shell of Ca is projected on for the shares, and not for the counts.", "The d shells of Ca and La are wide enough to take in part of the neighbours' states, so their weight in the filled states and at the Fermi level can be too high.", "The f shell of La is empty in the free atom, so its count is mixed in from other states, and its weight in the filled states and at the Fermi level depends much on the projection.", "These states are calculated without spin–orbit coupling, which would split Bi 6p.", "The remaining notes are on the crystal's structure and ground state.", "r²SCAN+U can choose the wrong magnetic order, or give one to a crystal that really has none."], "caution": "The crystal's structure or ground state is in some doubt; see the notes after the results.", "structure": {"cell": {"a": 5.639, "b": 5.856, "c": 9.847, "beta": 124.48}, "sites": [["Ca", "2a", 0, 0.1933, 0], ["La", "2a", 0.4695, 0.3031, 0.501], ["Bi", "2a", 0.732, 0.2469, 0.2497], ["Fe", "2a", 0.2333, 0.2488, 0.752], ["O", "2a", -0.0012, 0.4386, 0.8063], ["O", "2a", 0.1057, 0.0339, 0.3119], ["O", "2a", 0.3577, 0.4593, 0.1926], ["O", "2a", 0.4675, 0.0604, 0.6976], ["O", "2a", 0.5825, 0.2893, 0.9878], ["O", "2a", 0.8933, 0.2045, 0.5146]], "relaxed_in": "r²SCAN+U (U = 2.5 eV on Fe)", "starting_structure": "a calculated one from the Alexandria database"}, "values": {"filled_shells": {"La 5d": {"electrons_per_atom": 1.2, "centre_eV": -3.86, "lower_mark_eV": -6.3, "upper_mark_eV": -2.4}, "La 4f": {"electrons_per_atom": 0.2, "centre_eV": -2.99, "lower_mark_eV": -5.1, "upper_mark_eV": -1.9}, "Bi 6s": {"electrons_per_atom": 1.4, "centre_eV": -9.08, "lower_mark_eV": -10.6, "upper_mark_eV": -0.7}, "Bi 6p": {"electrons_per_atom": 1.2, "centre_eV": -5.1, "lower_mark_eV": -6.5, "upper_mark_eV": -3.1}, "Fe 3d": {"electrons_per_atom": 5.7, "centre_eV": -6.46, "lower_mark_eV": -7.4, "upper_mark_eV": -2.6}, "O 2p": {"electrons_per_atom": 5.0, "centre_eV": -3.29, "lower_mark_eV": -5.7, "upper_mark_eV": -1.9}}, "states_at_the_fermi_level_per_eV_per_atom": 0.065, "mean_states_per_eV_per_atom_in_ranges_from_the_fermi_level": {"−1.5 to 0 eV": 0.14, "−0.3 to 0 eV": 0.13, "0 to 0.3 eV": 0.051, "0 to 1.5 eV": 0.067}, "shares_at_the_fermi_level_percent": {"O 2p": 64, "Bi 6s": 22, "Fe 3d": 3, "La 5d": 1, "La 4f": 1, "Ca 3d": 1, "the rest": 8}, "states_at_the_fermi_level_per_eV_per_atom_of_its_element": {"Ca 3d": 0.004, "La 5d": 0.006, "La 4f": 0.004, "Bi 6s": 0.14, "Bi 6p": 0.002, "Fe 3d": 0.02, "O 2p": 0.069}}, "ground_state": {"method": "r²SCAN+U", "program": "our DFT code", "energy_above_hull_meV_per_atom": 85, "magnetic_order": "ferromagnetic"}, "notes_on_the_results": {"notes": ["Within 1.5 eV of the Fermi level the density of states, per eV and atom and averaged over about 0.1 eV, is highest (0.26) at −1.40 eV. It stays above half of that from −1.83 to −1.07 eV, which reaches beyond those 1.5 eV. Unaveraged, it is under 0.002, as in a gap or a very light band, from about +1.28 to +1.48 eV.", "The remaining notes are on the crystal's structure and ground state.", "The electrons with a U may settle in several states, and this is the lowest that a search found in this cell.", "The crystal comes out as a metal with its U, which suits insulators: a U favours moments, and an order of charges or orbitals that would open a gap can be missed."]}, "run_times": {"this_property": ["Our DFT code, r²SCAN+U single point with density of states, 2 runs (20 atoms, 210 k-points, 1,056-point k-mesh for the density of states, spin-polarised): 5.2 to 5.7 min each on 16 vCPUs (AMD EPYC).", "Of these, the runs added for the analysis of the shells (methods run: r²SCAN+U) used 90 vCPU-minutes.", "Of these, the runs added for the analysis of the Fermi level (methods run: r²SCAN+U) used 83 vCPU-minutes.", "A calculation may also rest on runs that weren't added for it."]}}